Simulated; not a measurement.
{"formula": "Ti6MoRu", "space_group": "I4/mmm", "property": "Mössbauer parameters", "of": {"nucleus": "99Ru"}, "method": {"name": "r²SCAN", "program": "dft", "known_error": "In our tests its isomer shifts missed 11 measured ones by 0.06 mm/s on average, of a range of 1.9."}, "notes": ["The parameters are for atoms at rest. Velocities are for the γ ray of 89.4 keV. The coupling is eQVzz, for the excited level's tabulated quadrupole moment Q of +231 mb (Stone, IAEA, INDC(NDS)-0833, 2021).", "The hyperfine field rests on the calculated magnetic order, leaves out its orbital and dipolar parts, which can be as large, and isn't given as a value. In our tests on two oxides, with parallel spins, it was 0.9 and 2.9 times the measured one.", "The isomer shift is against Ru metal, from the density at the nucleus by a straight line that is fitted to the measured shifts of 11 sites. Four of those are complex ions, which we calculated in salts of our own choice. We haven't compared this nucleus's calculated couplings with measured ones.", "The gradients are those of the magnetic state, whose order, uneven filling of the orbitals or slight distortion can give a site a gradient or an asymmetry that the structure's symmetry forbids.", "The remaining notes are on the crystal's structure and ground state.", "r²SCAN can give a metal moments that are too large, or that the real one lacks, and can choose the wrong order."], "values": {"sites": {"Ru": {"isomer_shift_mm_per_s": 0.13, "quadrupole_coupling_mm_per_s": 0.12, "Vzz_1e21_V_per_m2": 1.53, "asymmetry": 0, "Vzz_axis": "along c", "contact_hyperfine_field_T": null}}}, "structure": {"cell": {"a": 4.432, "c": 13.267}, "sites": [["Ti", "4e", 0, 0, 0.2486], ["Ti", "8g", 0, 0.5, 0.1114], ["Mo", "2a", 0, 0, 0], ["Ru", "2b", 0, 0, 0.5]], "relaxed_in": "r²SCAN", "starting_structure": "a calculated one from the Alexandria database"}, "ground_state": {"method": "r²SCAN", "program": "dft", "energy_above_hull_meV_per_atom": 50, "magnetic_order": "antiferromagnetic"}, "notes_on_the_results": {"notes": ["At Ru the calculation gives a contact hyperfine field of zero.", "By Löwdin's projections, Ru's d orbitals hold 7.44 electrons, and dxy + dx²−y² − (dxz + dyz)/2 − dz² is −0.02, with z along the axis of Vzz. These counts move charge from anions to cations, so they compare only between sites with like neighbours, and to about 0.03 electron. A positive imbalance makes Vzz more positive, but uneven p orbitals, which aren't counted, often outweigh it."]}, "run_times": {"this_property": ["r²SCAN single point with electric field gradients, 2 runs (8 atoms, spin-polarised): 62 s (1,600 k-points) and 2.4 min (3,087 k-points) on 16 vCPUs (AMD EPYC).", "r²SCAN single point (8 atoms, 800 k-points, spin-polarised): 2.5 min on 4 vCPUs (AMD EPYC).", "Together these used 65 vCPU-minutes."]}}